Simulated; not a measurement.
{"property": "core-level binding energies and their shifts (XPS)", "molecule": "Al2Me6", "molecule_name": "trimethylaluminium dimer", "structure_from": "One conformer of a single free molecule, which r²SCAN+rVV10 in our DFT code relaxed from the learned potential OrbMol's. Some such vapours are largely dimers, and some of these compounds may never have been made.", "definition": "A binding energy is the energy that takes one electron out of that atom's core shell, with the other electrons relaxed and the nuclei held, as in the main line of an X-ray photoelectron spectrum (XPS). It counts from the vacuum level. A shift is this line less the other, so that a positive one is a higher binding energy. Its initial-state part is the change in the depth of the shell's Kohn–Sham level without a hole, and its final-state part is the rest, which is negative where the hole is better screened. Satellites, multiplets and vibrations are left out.", "method": "Plane-wave PAW DFT in VASP 6.6.1, in r²SCAN, HSE06, RPBE and PBEsol, all on that one structure, with a cutoff of 450 eV, real-space projectors, Gaussian smearing of 0.05 eV and a cube 18 Å wide, with the Coulomb kernel cut off. The PAW files are Al_GW, C and H. Each energy is the difference of two self-consistent total energies, with and without the hole (ΔSCF). The hole is spherical and has no spin, and the rest of the core is frozen. The runs have no spin. The electron leaves the molecule. With a hole the bands' fillings are held, with few or no empty bands, so VASP's warnings of too few bands and of their order are expected. The energy is minimised until a step gains under 3 meV, or for at most 40 steps (twice, if those still gain over 30), in PBEsol from the ground state's orbitals, and then in each other functional from the last one's. That aims at the state which grows out of the ground state, though where the hole pulls an empty level down, electrons can drift into it. Charges are Bader's, from critic2, and count the hole's own. They're only a rough guide to a shift, since a hole makes its atom's basin swell, and the border between two atoms of one element moves easily.", "scale": "The calculation gives only differences, so each functional is made to match one measured line of each element, which no shift depends on: Al 2p3/2 at 72.7 eV from the Fermi level in aluminium (as given by Preobrajenski et al., 2021), with HSE06 made to match r²SCAN on AlCl3 gas instead; C 1s at 290.84 eV in CH4 gas (as given by Wang and Chong, 2025). ", "known_errors": "Our lab check was on free molecules. r²SCAN missed 90 measured shifts between two gases or two atoms of one by 0.14 eV on average, or 7% of their mean size (HSE06 by 0.16 eV, RPBE by 0.21 eV and PBEsol by 0.17 eV), and by 0.8 at most, and had the right sign in 86 of the 86 of 0.2 eV or more. That met our own marks. It didn't cover all of this molecule's elements. The scale of Al is set in a metallic crystal, and carries over to other materials less well. On such scales r²SCAN's binding energies of gases were off from measurements by -0.1 to +0.1 eV for Sn, -1.2 to -0.3 eV for Ti, -1.1 to -0.3 eV for Cr, +0.3 to +0.4 eV for Fe and +0.2 to +0.9 eV for Co (at most 0.3%), and no other element was tested. A distance between such a line and another element's has that error too, and shifts between like compounds should be surer. On the molecules by which we chose the PAW files, r²SCAN's shifts differed on average from those of all-electron PySCF, whose whole core relaxes, by 0.15 eV for Al (6%; 6 molecules; 0.09 eV in the final-state part alone) and 0.05 eV for C (1%; 10 molecules; 0.03 eV in the final-state part alone). A line also depends on its structure: bonds 0.02 Å shorter moved one molecule's Hf 4f by 0.22 eV.", "lines": [{"line": "Al 2p3/2", "atom": "Al1", "which_is": "Al bonded to 4 C", "atoms_like_it_with_itself": 2, "bond_lengths_ang": {"C": [1.95, 1.96, 2.13, 2.13]}, "binding_energy_eV": {"r²SCAN": 78.97, "HSE06": 78.91, "RPBE": 78.87, "PBEsol": 78.85}, "shifts": [{"from": "free AlCl3's Al bonded to 3 Cl", "eV": {"r²SCAN": -3.67, "HSE06": -3.73, "RPBE": -3.52, "PBEsol": -3.56}, "initial-state_part_in_r²SCAN_eV": -3.3, "final-state_part_in_r²SCAN_eV": -0.37}], "in_r²SCAN": {"bader_charge_without_and_with_the_hole_e": [2.29, 2.27]}}, {"line": "C 1s", "atom": "C2", "which_is": "C bonded to 3 H and Al", "atoms_like_it_with_itself": 4, "bond_lengths_ang": {"H": [1.09, 1.09, 1.09], "Al": [1.96]}, "binding_energy_eV": {"r²SCAN": 289.2, "HSE06": 289.23, "RPBE": 289.18, "PBEsol": 289.28}, "shifts": [{"from": "free CH4's C bonded to 4 H", "eV": {"r²SCAN": -1.64, "HSE06": -1.61, "RPBE": -1.66, "PBEsol": -1.56}, "initial-state_part_in_r²SCAN_eV": -0.64, "final-state_part_in_r²SCAN_eV": -1.0}], "in_r²SCAN": {"bader_charge_without_and_with_the_hole_e": [-0.63, -1.33]}}, {"line": "C 1s", "atom": "C3", "which_is": "C bonded to 3 H and 2 Al", "atoms_like_it_with_itself": 2, "bond_lengths_ang": {"H": [1.09, 1.1, 1.1], "Al": [2.13, 2.13]}, "binding_energy_eV": {"r²SCAN": 290.19, "HSE06": 290.19, "RPBE": 290.13, "PBEsol": 290.21}, "shifts": [{"from": "free CH4's C bonded to 4 H", "eV": {"r²SCAN": -0.65, "HSE06": -0.65, "RPBE": -0.71, "PBEsol": -0.63}, "initial-state_part_in_r²SCAN_eV": 0.56, "final-state_part_in_r²SCAN_eV": -1.21}], "in_r²SCAN": {"bader_charge_without_and_with_the_hole_e": [-0.84, -1.45]}}], "agreement_of_the_functionals": {"shifts_whose_sign_they_agree_on": 3, "shifts_whose_sign_they_disagree_on": 0, "their_mean_span": "0.13 eV, or 7% of the shifts' mean size"}, "structure": {"about": "In Å. The atoms with lines are numbered.", "atoms": ["Al1 0.00 0.00 0.00", "C2 -0.85 -1.04 3.56", "C3 -1.82 -1.05 0.36", "Al -1.49 0.11 2.11", "C -3.08 1.23 2.28", "H -3.29 1.81 1.38", "H -3.97 0.63 2.49", "H -2.99 1.94 3.11", "H -0.62 -0.47 4.46", "H 0.06 -1.60 3.30", "H -1.60 -1.79 3.84", "C 0.06 1.46 1.55", "H 1.12 1.49 1.25", "H -0.40 2.38 1.17", "H 0.15 1.57 2.64", "C 1.51 -1.22 0.19", "H 1.55 -1.71 1.17", "H 2.47 -0.71 0.06", "H 1.49 -2.02 -0.56", "C -0.33 1.02 -1.63", "H -0.47 0.36 -2.50", "H -1.22 1.65 -1.56", "H 0.51 1.67 -1.88", "H -2.30 -1.71 1.09", "H -1.33 -1.78 -0.29", "H -2.61 -0.58 -0.22"]}, "run_times": ["the ground state of a molecule in VASP, in PBEsol and then RPBE and then r²SCAN and then HSE06 (26 atoms): 234 s on 16 vCPUs (AMD EPYC).", "a core hole of a molecule in VASP, in PBEsol and then RPBE and then r²SCAN and then HSE06, 3 runs (26 atoms): 182 to 265 s each on 16 vCPUs (AMD EPYC, Intel Xeon)."]}